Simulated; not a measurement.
{"formula": "Cs3KMn2Br9", "space_group": "P-3m1", "property": "Bader charges", "method": {"name": "r²SCAN+U+rVV10 (U = 1.7 eV on Mn), with Bader's analysis of the density", "program": "our DFT code", "known_error": "In our tests on over 100 crystals, our DFT code's and VASP's mean charges of an element differed by 0.01 e in the median, and by about 0.3 e at most, in perchlorates, where our DFT code's match a calculation with all the electrons."}, "notes": ["A Bader charge is not an oxidation state: in a salt it's usually smaller, and in an alloy it also counts how the atoms share the space.", "Our own script averages the atoms' charges, and gives any maximum of the density on a bond between two like atoms of a non-metal or metalloid to those atoms.", "Electrons between the atoms, as in an electride, count as an atom's unless the density has a maximum there.", "The remaining notes are on the crystal's structure and ground state.", "r²SCAN+U+rVV10 can choose the wrong magnetic order, or give one to a crystal that really has none."], "caution": "The crystal's structure or ground state is in some doubt; see the notes after the results.", "values": {"mean_charges_e": {"Cs": 0.87, "K": 0.81, "Mn": 1.4, "Br": -0.69}, "mean_basin_volumes_Å3": {"Cs": 39.7, "K": 18.9, "Mn": 11.5, "Br": 38.2}}, "structure": {"cell": {"a": 7.716, "c": 9.794}, "sites": [["Cs", "1a", 0, 0, 0], ["Cs", "2d", "1/3", "2/3", 0.3328], ["K", "1b", 0, 0, 0.5], ["Mn", "2d", "1/3", "2/3", 0.8424], ["Br", "3e", 0.5, 0, 0], ["Br", "6i", 0.1755, 0.8245, 0.6961]], "relaxed_in": "r²SCAN+U+rVV10 (U = 1.7 eV on Mn)", "starting_structure": "a calculated one from the Alexandria database"}, "ground_state": {"method": "r²SCAN+U+rVV10", "program": "our DFT code", "energy_above_hull_meV_per_atom": 43, "magnetic_order": "ferromagnetic", "kind_of_order_is_decided_in_this_method": false}, "notes_on_the_results": {"notes": ["The remaining notes are on the crystal's structure and ground state.", "The magnetic order is undecided, since the lowest states are too close to rank with confidence.", "The ground state's Fermi level lies about 0.2 eV below a gap of about 3.1 eV, with 1 hole between them for every 15 atoms.", "The crystal comes out as a metal with its U, which suits insulators: a U favours moments, and an order of charges or orbitals that would open a gap can be missed."]}, "run_times": {"this_property": ["Our DFT code, r²SCAN+U+rVV10 single point with Bader charges (15 atoms, 288 k-points, spin-polarised): 89 s on 16 vCPUs (Intel Xeon)."]}}